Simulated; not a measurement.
{"formula": "K2ReCl5F", "space_group": "I4mm", "property": "orbital make-up of the electronic states", "method": {"name": "r²SCAN+rVV10, with Löwdin's projections of the states", "program": "our DFT code", "known_error": "In our tests on 61 crystals, our DFT code and VASP agreed within 0.05 eV on a centre and 1 point on a share nine times in ten, but another choice of orbitals often changes a share by 10 to 60% of itself, and typically moves a centre by 0.1 eV, or by 0.3 for an early metal's d and 0.7 for a metal's p."}, "notes": ["Our DFT code projects the states on free atoms' orbitals, made orthogonal by Löwdin's method, and our own script averages over energy, so counts and shares are approximate.", "A shell's centre is the mean energy of the middle 80% of its filled states, over all its element's atoms, and its marks are the means around their 10% and 90% points. Its count includes its share of the bonds, so a formally empty shell has one too.", "What a shell has below the lowest energy that is counted, as in the 2s bands of N, O and F, is left out, so its count can be short.", "Energies are from the valence-band top, and states are counted down to −12 eV, or −17 for K 3p. A shell may have gaps between its marks, so its centre is a mean and needn't be a level. Weight in a distant band can pull a mark far out, and the centre too.", "The shares of the highest filled and the lowest empty state are means over any states that are degenerate with them. Those within 0.3 eV can differ, since a flatter band nearby can outweigh that state.", "The rest of the states lies in shells that aren't named, such as most elements' outer s, or in no orbital, as between the atoms. Most metals' empty p shells aren't projected on, so their neighbours' counts and shares take in part of that weight.", "These states are calculated without spin–orbit coupling, which would split Re 5d.", "The remaining notes are on the crystal's structure and ground state.", "Without a U, the gap in r²SCAN+rVV10 of a compound with moments on an open d shell can be several times too narrow.", "The magnetic orders were compared without spin–orbit coupling, which is strong on Re, and can change which is lowest.", "r²SCAN+rVV10 can choose the wrong magnetic order, or give one to a crystal that really has none."], "values": {"filled_shells": {"K 3p": {"electrons_per_atom": 6.0, "centre_eV": -13.0, "lower_mark_eV": -13.0, "upper_mark_eV": -13.0}, "Re 5d": {"electrons_per_atom": 4.8, "centre_eV": -3.3, "lower_mark_eV": -5.5, "upper_mark_eV": -0.2}, "Cl 3p": {"electrons_per_atom": 5.5, "centre_eV": -3.15, "lower_mark_eV": -5.1, "upper_mark_eV": -1.8}, "F 2p": {"electrons_per_atom": 5.6, "centre_eV": -4.54, "lower_mark_eV": -6.0, "upper_mark_eV": -2.6}}, "shares_within_0.3_eV_of_the_valence_band_top_percent": {"Re 5d": 59, "Cl 3p": 30, "F 2p": 9, "the rest": 2}, "shares_within_0.3_eV_of_the_conduction_band_bottom_percent": {"Re 5d": 77, "Cl 3p": 18, "F 2p": 1, "the rest": 4}, "shares_of_the_highest_filled_state_percent": {"Re 5d": 56, "Cl 3p": 34, "F 2p": 8, "the rest": 1}, "shares_of_the_lowest_empty_state_percent": {"Re 5d": 77, "Cl 3p": 18, "the rest": 5}}, "structure": {"cell": {"a": 6.869, "c": 9.364}, "sites": [["K", "4b", 0, 0.5, 0], ["Re", "2a", 0, 0, 0.2496], ["Cl", "2a", 0, 0, -0.0002], ["Cl", "8c", 0.2429, 0.2429, 0.251], ["F", "2a", 0, 0, 0.4581]], "relaxed_in": "r²SCAN+rVV10", "starting_structure": "a calculated one from the Alexandria database"}, "ground_state": {"method": "r²SCAN+rVV10", "program": "our DFT code", "energy_above_hull_meV_per_atom": 25, "magnetic_order": "antiferromagnetic"}, "notes_on_the_results": {"notes": ["The highest energy at which K 3p holds most of the states is −12.91 eV, and the next band begins 6.65 eV above that."]}, "run_times": {"this_property": ["Our DFT code, r²SCAN+rVV10 single point with density of states (18 atoms, 48 k-points, 486-point k-mesh for the density of states, spin-polarised): 38 s on 16 vCPUs (AMD EPYC)."]}}